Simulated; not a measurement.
{"formula": "MgScVS4", "space_group": "Imma", "property": "effective masses", "method": {"name": "r²SCAN without spin–orbit coupling or phonons, as the bare bands' conductivity masses, averaged over each edge's carriers at 300 K", "program": "The DFT code and BoltzTraP2 26.3.1", "known_error": "We have no test on magnets or on bands as narrow as its holes', whose masses depend strongly on the functional, and whose real carriers often hop as small polarons."}, "notes": ["A carrier's mass is the harmonic mean over directions.", "The distance to the next band is the least at one k-point, among the states within 0.1 eV of the edge.", "The masses are averaged over magnetic domains.", "The moments are held in their order, which a real crystal may have lost at 300 K. Another order, even of nearly the same energy, can halve or double a heavy mass.", "The remaining notes are on the crystal's structure and ground state.", "r²SCAN can choose the wrong magnetic order, or give one to a crystal that really has none."], "caution": "Some of these results are doubtful; see the notes after them.", "structure": {"cell": {"a": 7.425, "b": 7.45, "c": 10.346}, "sites": [["Mg", "4e", 0, 0.25, 0.6261], ["Sc", "4a", 0, 0, 0], ["V", "4c", 0.25, 0.25, 0.25], ["S", "8h", 0, 0.0276, 0.2478], ["S", "8i", 0.2372, 0.25, 0.0132]], "relaxed_in": "r²SCAN", "starting_structure": "a calculated one from the Alexandria database"}, "values": {"electron_mass_mₑ": 1.2, "electron_masses_by_direction_mₑ": {"along c": 0.95, "along a": 1.2, "along b": 1.5}, "electron_density_of_states_mass_mₑ": 1.1, "effective_density_of_conduction_states_at_300_K_per_cm3": 2.9e+19, "distance_to_the_next_conduction_band_of_its_spin_eV": 0.19, "hole_mass_mₑ": 13, "hole_masses_by_direction_mₑ": {"along a": 9.8, "along c": 15, "along b": 18}, "hole_density_of_states_mass_mₑ": 13, "effective_density_of_valence_states_at_300_K_per_cm3": 1.2e+21, "distance_to_the_next_valence_band_of_its_spin_eV": 0.01}, "ground_state": {"method": "r²SCAN", "program": "dft", "energy_above_hull_meV_per_atom": 42, "magnetic_order": "antiferromagnetic"}, "notes_on_the_results": {"notes": ["HSE06 puts a band edge in another valley, so the masses may differ from these.", "The gap of these bands, 0.46 eV, is well under HSE06's, 1.93, but HSE06 can overstate the gaps of such compounds, so either may be the nearer.", "The real crystal may be a metal, without these band edges.", "The magnetic cell is twice as large as the crystal's primitive cell. That folds the bands, so the next band can be the same one, brought from another wavevector.", "The remaining notes are on the crystal's structure and ground state.", "In its magnetic order, a distortion strains the crystal by up to 0.9% and shifts atoms by up to 0.03 Å, which is averaged out in the structure that is given.", "Without a U, the gap in r²SCAN of a compound with moments on an open d shell can be several times too narrow."]}, "run_times": {"this_property": ["r²SCAN single point with band energies, 6 runs (28 atoms, 192 k-points, spin-polarised): from 95 s (bands at 1 k-point) to 6.2 min (bands at 320 k-points) on 16 vCPUs (AMD EPYC), summing to 25 min.", "BoltzTraP2, band interpolation and Boltzmann transport (28 atoms, 12 bands, 486 irreducible k-points): 5 s on 4 vCPUs (AMD EPYC).", "Together these used 6.6 vCPU-hours."]}}